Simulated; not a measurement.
{"formula": "OsOF5", "space_group": "Pna2_1", "property": "relaxed structure and formation energy", "method": {"name": "r²SCAN+rVV10", "program": "dft", "known_error": "On crystals of molecules or chains in our tests, it missed measured formation enthalpies by 0.07 eV per atom and volumes by 3% on average; but in 131 F-rich crystals, r²SCAN+rVV10, mostly without a U, made every volume smaller than the measured one, by 6% on average. Its competing phases and elements may have used any of our builds. Put on one zero, their energies agreed within 0.13 meV per atom in nine of ten, but about one magnetic run in fifty ended in another state."}, "notes": ["A learned potential took the relaxation's first steps, and DFT finished it. No distortion of lower symmetry was looked for, except any that an order of spins or orbitals brings, so the crystal may be unstable against one.", "The values with spin–orbit coupling rest on a further run, with no atom moved and the spins started along c. All the others leave it out.", "The hull is built from a list of measured and predicted phases of these elements, in the same method. Most of those were relaxed by a learned potential and then loosely by DFT, which in a few left the potential's cell as it was.", "In our tests the cohesive energies of 22 transition metals missed by 0.4 eV per atom on average, and a compound carries its elements' errors in proportion.", "The cohesive energy is relative to free atoms, and not to free molecules.", "A label such as F1 counts that element's sites, in the structure's order.", "The formation energy is relative to hcp Os, O₂ molecules and F₂ molecules.", "Without a U, the gap in r²SCAN+rVV10 of a compound with moments on an open d shell can be several times too narrow.", "With spin–orbit coupling a gap in r²SCAN+rVV10 is usually too narrow, so it needn't be nearer the real one than the gap without.", "The magnetic orders were compared without spin–orbit coupling, which is strong on Os, and can change which is lowest.", "r²SCAN+rVV10 can choose the wrong magnetic order, or give one to a crystal that really has none."], "caution": "Some of these results are doubtful; see the notes after them.", "values": {"formation_energy_eV_per_atom": -1.779, "energy_above_hull_meV_per_atom": 0, "cohesive_energy_eV_per_atom": 4.05, "band_gap_eV": 1.28, "gap_is_direct": false, "least_direct_gap_eV": 1.33, "density_g_per_cm3": 5.49, "volume_Å3_per_atom": 13.01, "magnetic_order": "ferromagnetic", "kind_of_order_is_decided_in_this_method": false, "net_moment_μB_per_formula_unit": 1.0, "formation_energy_with_spin_orbit_eV_per_atom": -1.779, "band_gap_with_spin_orbit_eV": 1.13, "dimensions_of_bonding": 0, "is_polar": true, "nearest_neighbours_Å": {"Os–O": 1.66, "Os–F": 1.85}, "neighbours": {"Os": "1 O at 1.66 Å and 5 F (4 at 1.85 and 1 at 1.88 Å) [OsOF₅ octahedron, angles 84 to 96°]", "O": "1 Os at 1.66 Å", "F1, F2, F3, F4 and F5": "1 Os at 1.85 to 1.88 Å"}, "lowest_mixture_of_other_formulas": [{"formula": "OsF6", "space_group": "Pnma", "share_of_atoms": 0.5, "formation_energy_eV_per_atom": -1.909, "structure_is_from": "the Materials Project"}, {"formula": "OsO2F4", "space_group": "P6_1", "share_of_atoms": 0.5, "formation_energy_eV_per_atom": -1.558, "structure_is_from": "the Materials Project"}], "energy_above_that_mixture_meV_per_atom": -45}, "measured": ["Measured at 133 K: a = 9.234 Å, b = 4.929 Å and c = 8.482 Å (Shorafa and Seppelt, Inorganic Chemistry, 2006; COD 4332769). The relaxed volume is 5.6% smaller. In the measured cell, the relaxed fractional coordinates put every atom within 0.09 Å of its measured place.", "Measured: volume 13.79 Å³/atom (133 K, diffraction)."], "structure": {"cell": {"a": 9.044, "b": 4.834, "c": 8.332}, "sites": [["Os", "4a", 0.1305, 0.0751, 0], ["O", "4a", 0.2357, 0.9343, 0.1418], ["F", "4a", -0.0001, 0.7818, 0.9858], ["F", "4a", 0.0022, 0.2524, 0.139], ["F", "4a", 0.013, 0.2317, 0.838], ["F", "4a", 0.2377, 0.4009, 0.9847], ["F", "4a", 0.2385, 0.9317, 0.8303]], "relaxed_in": "r²SCAN+rVV10", "before_relaxation": {"source": "a measured one from the Crystallography Open Database", "space_group": "Pna2_1", "cell": {"a": 9.234, "b": 4.929, "c": 8.482}, "sites": [["Os", "4a", 0.1267, 0.0814, 0], ["O", "4a", 0.2302, 0.947, 0.1463], ["F", "4a", 0.0001, 0.7944, 0.9924], ["F", "4a", 0.0027, 0.2557, 0.1362], ["F", "4a", 0.0144, 0.2345, 0.8393], ["F", "4a", 0.2331, 0.397, 0.9853], ["F", "4a", 0.2341, 0.934, 0.8417]]}}, "notes_on_the_results": {"notes": ["The lowest orders that were compared lie within 1 meV per magnetic atom of each other, so in this method the crystal would order only below about 10 K, if at all, unless other pairs of spins couple more strongly.", "Its volume ends 6% smaller than in the measured structure from which it began. The calculation leaves out thermal and zero-point expansion.", "The strongest bonds, judged by their lengths, form separate OsOF₅ groups, and the shortest contact between those is F–F at 2.81 Å.", "Another structure of this formula, one from the Materials Project in space group Pnma, lies 1 meV per atom above the crystal, which counts as a tie, and has nearly the same volume.", "The magnetic order is undecided, since the lowest states are too close to rank with confidence.", "The gap depends on the order: in r²SCAN+rVV10 and on the same k-points, another state, with opposed spins and no net moment, has a gap that is 0.06 eV wider.", "The band gap runs from the top of the valence bands at Γ in the majority spin to the bottom of the conduction bands at Γ in the other. The least direct gap within one spin lies at Γ."]}, "run_times": {"relaxation_and_ground_state": ["The learned potential PET-MAD, first guess at the structure, which DFT may not use (28 atoms): 14 s on 4 vCPUs (Intel Xeon).", "r²SCAN+rVV10 single point, 14 runs (spin-polarised): from 8 s (56 atoms, 12 k-points, light settings) to 21 s (56 atoms, 16 k-points, light settings) on 16 vCPUs (AMD EPYC), summing to 3.2 min.", "r²SCAN+rVV10 single point, 2 runs (28 atoms, 24 k-points, light settings): 13 s and 20 s (spin-polarised) on 4 vCPUs (AMD EPYC).", "r²SCAN+rVV10 relaxation, 3 runs (28 atoms, spin-polarised): from 30 s (24 k-points, 8 steps) to 40 s (108 k-points, 2 steps) on 16 vCPUs (AMD EPYC), summing to 1.7 min.", "r²SCAN+rVV10 single point with band energies, 3 runs (28 atoms, spin-polarised): from 16 s (16 k-points, bands at 17 k-points) to 43 s (108 k-points, bands at 52 k-points) on 16 vCPUs (AMD EPYC), summing to 90 s.", "r²SCAN+rVV10+SOC single point with band energies, 2 runs (28 atoms, 16 k-points): 31 s (bands at 17 k-points) and 31 s (with a search for the band edges over many further k-points) on 16 vCPUs (AMD EPYC).", "Together these used 2.0 vCPU-hours."]}}